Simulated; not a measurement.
{"material": "amorphous Si₅₉Al₃₃Li₈ oxide", "nominal_atomic_percent": {"Al": 12.15, "Li": 2.95, "O": 63.17, "Si": 21.73}, "how_its_cells_were_made": "The learned potential PET-MAD-S 1.6 cooled 6 melts of about 101 atoms (starting temperature 4200 to 4500 K) at 120 K/ps, with its pressure corrected to DFT's, to 45% of their starting temperature, and then to 300 K in a few ps. VASP, in r²SCAN+rVV10 without spin, then relaxed each glass's atoms and volume at 0 K. Springs kept the hot anions from pairing. So fast a quench leaves more disorder than a real glass has, and the composition may really crystallise or unmix.", "cell": "Number 6 of 6. One cell's values scatter about the glass's.", "atoms_in_the_cell": {"Al": 13, "Li": 3, "O": 65, "Si": 22}, "structure": {"method": "A learned potential's quench, last relaxed in r²SCAN+rVV10 by our DFT code.", "cubic_cell_side_angstrom": 10.902, "positions_angstrom": {"Al": [[5.27, 5.28, 6.21], [3.61, 4.8, 0.58], [1.8, 8.25, 3.23], [0.13, 10.86, 2.87], [0.82, 10.9, 5.93], [3.96, 7.77, 7.4], [2.1, 5.44, 7.13], [3.05, 2.76, 9.87], [7.65, 2.36, 1.5], [1.97, 2.07, 7.45], [7.9, 10.43, 3.14], [7.07, 0.24, 6.46], [9.51, 8.55, 2.25]], "Li": [[7.36, 4.78, 4.11], [9.21, 10.5, 0.3], [3.07, 7.97, 0.17]], "O": [[0.29, 1.29, 7.08], [2.89, 8.59, 1.85], [9.17, 5.32, 4.94], [1.7, 1.66, 9.19], [6.83, 9.68, 7.38], [6.29, 5.3, 9.49], [10.81, 9.45, 6.22], [5.32, 4.99, 4.47], [1.13, 0.93, 1.88], [5.34, 7.79, 8.86], [9.7, 2.49, 8.88], [4.53, 4.5, 2.02], [0.5, 5.57, 6.43], [0.34, 9.05, 2.68], [10.89, 3.21, 0.22], [2.15, 4.37, 10.09], [10.52, 7.67, 8.83], [9.29, 6.8, 2.64], [9.4, 10.69, 2.22], [2.06, 3.74, 7.31], [8.78, 1.68, 0.4], [0.35, 0.56, 4.43], [3.02, 2.21, 0.62], [5.02, 9.0, 3.33], [8.48, 1.06, 6.99], [5.46, 0.97, 7.07], [6.81, 0.87, 2.26], [4.1, 6.37, 10.73], [10.77, 7.4, 4.62], [2.59, 9.12, 4.54], [6.92, 3.57, 0.53], [7.09, 0.58, 4.64], [6.68, 6.17, 6.61], [8.87, 9.22, 4.16], [2.37, 10.67, 10.84], [7.54, 2.98, 3.22], [10.68, 0.5, 10.29], [4.61, 7.86, 5.76], [5.14, 9.38, 0.76], [7.58, 9.09, 1.9], [3.89, 9.59, 7.73], [9.03, 5.46, 7.57], [6.39, 2.66, 8.96], [3.72, 0.18, 2.18], [8.75, 7.77, 6.26], [2.6, 0.66, 6.52], [0.24, 4.95, 3.42], [4.51, 3.75, 10.33], [4.67, 10.44, 5.34], [7.82, 7.52, 8.61], [2.16, 7.43, 7.8], [6.55, 7.25, 0.29], [5.03, 2.45, 3.81], [2.24, 6.59, 3.44], [9.78, 8.35, 0.46], [3.84, 5.89, 7.1], [1.9, 4.85, 1.48], [5.44, 3.59, 6.68], [1.39, 7.94, 10.33], [9.8, 3.29, 6.37], [7.12, 9.53, 10.09], [1.22, 9.91, 8.59], [10.81, 5.83, 10.87], [3.83, 2.18, 8.37], [2.82, 4.04, 3.89]], "Si": [[10.09, 6.13, 3.85], [6.49, 1.78, 3.63], [9.72, 2.0, 7.32], [9.81, 8.54, 5.35], [8.04, 6.69, 7.23], [6.12, 3.79, 10.09], [10.7, 7.41, 10.47], [4.19, 9.0, 4.74], [10.03, 2.03, 10.39], [1.12, 8.29, 8.7], [4.17, 9.53, 2.05], [2.56, 0.82, 1.23], [1.28, 0.17, 9.73], [6.81, 8.77, 8.67], [6.64, 8.83, 0.61], [4.45, 4.0, 3.53], [9.96, 4.89, 6.37], [5.3, 2.48, 7.77], [5.56, 6.61, 10.08], [1.82, 5.1, 3.16], [0.87, 4.55, 0.17], [4.08, 10.84, 6.77]]}}, "density": {"method": "The volume that VASP's r²SCAN+rVV10 gave after the learned potential's quench.", "known_error": "It was 4% from the measured density (root mean square) in 45 oxide glasses and dense films.", "g_per_cm3": 2.6}, "thermal_conductivity": {"method": "Calculated by the harmonic theory of Allen and Feldman, in r²SCAN+rVV10 without spin, by our plane-wave PAW DFT code. That relaxed the cell's atoms again at its volume, to 0.003 eV/Å, and found its force constants by perturbation theory, at 500 eV and Γ. They were interpolated to 4×4×4 wavevectors, with the long-ranged forces of the Born charges. A mode's diffusivity sums its couplings to the others by the heat flux, and we gave that sum's delta function a Gaussian's standard deviation of 1.5 meV, which is four spacings of the lower half of the modes. The modes have Bose–Einstein statistics, and the structure is frozen at every temperature. Anharmonicity, the long free paths of sound waves, any electrons' heat and a film's interfaces are left out.", "known_error": "It usually reads low, and it failed its check on films. For about 55 bulk oxide glasses at room temperature, it gave a median 0.8 of the measured value, and 0.65 to 1.1 for eight in ten. About a quarter of those were measured as diffusivities, which we multiplied by our own heat capacities. For 19 oxide and nitride films the median was 0.8 too, but that range was 0.5 to 1.6, and it predicted the changes between one laboratory's films no better than assuming none. In–Zn and In–Ga–Zn oxides read 0.45 to 0.75, and no oxide of Hf or Zr could be checked. Other temperatures are nearly unchecked, and the cold values can be much lower still, as Si₃N₄'s was at 100 K.", "at_300_k_w_per_m_k": 1.02, "along_x_y_and_z_at_300_k_w_per_m_k": [0.947, 1.08, 1.02], "by_temperature_w_per_m_k": {"100 K": 0.454, "150 K": 0.668, "200 K": 0.822, "250 K": 0.934, "300 K": 1.02, "400 K": 1.13, "500 K": 1.2, "600 K": 1.24}}, "dielectric_response": {"method": "Perturbation theory in r²SCAN+rVV10 by our DFT code, on a shifted 2×2×2 mesh, with the ions' part from the harmonic modes at Γ. One soft mode can dominate that part in a cell.", "known_error": "These weren't themselves checked against measurements. In 356 oxide cells both constants were a median 2% above those of a method in VASP, whose static constant erred by about 25% against measured oxides. That one was 1.6 to 1.8 times too high for five of nine films with much La or Zr, and only 0.4 to 0.6 of the four highest measured constants, those of Nb₂O₅, SrTa₂O₆, LaLuO₃ and a bismuth borate.", "electronic_dielectric_constant": 2.43, "static_dielectric_constant": 5.72, "mean_born_charges_e": {"Al": 2.78, "Li": 1.1, "O": -1.67, "Si": 3.13}}, "run_times": ["r²SCAN+rVV10 relaxation, perturbation theory with a field and Allen–Feldman sums in our DFT code (103 atoms): 375 s on 16 vCPUs (AMD EPYC)."]}